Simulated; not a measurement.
{"formula": "Sr4O3F2", "space_group": "C2/m", "property": "electronic permittivity and Born charges", "method": {"name": "HSE06 perturbation theory, with the ions held, on the structure from r²SCAN", "program": "dft", "known_error": "In our tests of HSE06 on 19 crystals without moments, the electronic permittivity was typically 2% from the measured one, and at worst 35% too low."}, "notes": ["The indices and the reflectance, at normal incidence, hold well below the gap and above the vibrations, and the polarisability is by Clausius and Mossotti's relation. A single permittivity is a mean over directions, and the single index and the reflectance follow from the mean electronic permittivity. The principal indices are listed lowest first, and the birefringence is their spread.", "Tensors have x along a and y in the plane of a and b, and a Born tensor is that of the atom at its site's listed position, with a row for each direction of the field. An element's sites are numbered in the structure's order.", "The structure's stability wasn't tested in HSE06.", "The remaining notes are on the crystal's structure and ground state.", "The gap in r²SCAN is typically 20 to 30% too narrow, by our tests."], "values": {"electronic_permittivity": 2.69, "refractive_index": 1.64, "principal_refractive_indices": [1.596, 1.653, 1.669], "birefringence": 0.073, "reflectance_below_the_gap": 0.059, "electronic_polarisability_Å3_per_formula_unit": 14.6, "electronic_permittivity_tensor": [[2.72, 0, -0.03], [0, 2.79, 0], [-0.03, 0, 2.55]], "born_charges_e": [{"site": "Sr1", "mean": 2.34, "tensor": [[2.11, 0, -0.18], [0, 2.47, 0], [-0.23, 0, 2.43]]}, {"site": "Sr2", "mean": 2.25, "tensor": [[2.52, 0, 0.04], [0, 2.38, 0], [0.07, 0, 1.84]]}, {"site": "O1", "mean": -2.17, "tensor": [[-2.45, 0, -0.06], [0, -2.3, 0], [-0.14, 0, -1.76]]}, {"site": "O2", "mean": -2.17, "tensor": [[-2.24, 0, 0.21], [0, -2.54, 0], [0.21, 0, -1.72]]}, {"site": "F", "mean": -1.33, "tensor": [[-1.16, 0, -0.03], [0, -1.16, 0], [0.02, 0, -1.67]]}]}, "structure": {"cell": {"a": 12.256, "b": 3.626, "c": 9.265, "beta": 124.14}, "sites": [["Sr", "4i", 0.2321, 0, 0.2953], ["Sr", "4i", 0.4093, 0, 0.1099], ["O", "2a", 0, 0, 0], ["O", "4i", 0.2007, 0, 0.8166], ["F", "4i", 0.3634, 0, 0.62]], "relaxed_in": "r²SCAN", "starting_structure": "a calculated one from the Alexandria database"}, "ground_state": {"method": "r²SCAN", "program": "dft", "energy_above_hull_meV_per_atom": 81, "magnetic_order": "none"}, "run_times": {"this_property": ["HSE06 single point (9 atoms, 24 k-points): 14 s on 16 vCPUs (Intel Xeon).", "HSE06 DFPT permittivity and Born charges with their ground state (9 atoms, 24 k-points, further k-points of its own for the field's response): 45 s on 16 vCPUs (Intel Xeon).", "Together these used 16 vCPU-minutes."]}}